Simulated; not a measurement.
{"formula": "FeNb4S8", "space_group": "C2/m", "property": "orbital make-up of the electronic states", "method": {"name": "r²SCAN+rVV10, with Löwdin's projections of the states", "program": "our DFT code", "known_error": "In our tests on 61 crystals, our DFT code and VASP agreed within 0.05 eV on a centre and 1 point on a share nine times in ten, but another choice of orbitals often changes a share by 10 to 60% of itself, and typically moves a centre by 0.1 eV, or by 0.3 for an early metal's d and 0.7 for a metal's p."}, "notes": ["Our DFT code projects the states on free atoms' orbitals, made orthogonal by Löwdin's method, and our own script averages over energy, so counts and shares are approximate.", "A shell's centre is the mean energy of the middle 80% of its filled states, over all its element's atoms, and its marks are the means around their 10% and 90% points. Its count includes its share of the bonds, so a formally empty shell has one too.", "Energies are from the Fermi level, and states are counted down to −12 eV, or −17 for Nb 4d and S 3p. A shell may have gaps between its marks, so its centre is a mean and needn't be a level. Weight in a distant band can pull a mark far out, and the centre too.", "Densities of states are of both spins, and are converged to about 5%, except beside narrow peaks and in dips. Those at the Fermi level are averaged over about 0.1 eV, so beside a steep edge they take in its tail.", "The rest of the states lies in shells that aren't named, such as most elements' outer s, or in no orbital, as between the atoms. Most metals' empty p shells aren't projected on, so their neighbours' counts and shares take in part of that weight.", "The remaining notes are on the crystal's structure and ground state.", "Without a U, r²SCAN+rVV10 can turn an insulating sulfide or selenide with moments into a metal, as r²SCAN did GaV₄S₈ in our tests, though most such metals had no gap in HSE06 either.", "r²SCAN+rVV10 can give a metal moments that are too large, or that the real one lacks, and can choose the wrong order."], "caution": "The crystal's structure or ground state is in some doubt; see the notes after the results.", "values": {"filled_shells": {"Fe 3d": {"electrons_per_atom": 6.5, "centre_eV": -3.05, "lower_mark_eV": -5.5, "upper_mark_eV": -0.4}, "Nb 4d": {"electrons_per_atom": 4.1, "centre_eV": null, "lower_mark_eV": null, "upper_mark_eV": -0.3}, "S 3p": {"electrons_per_atom": 4.4, "centre_eV": -3.65, "lower_mark_eV": -6.0, "upper_mark_eV": -1.5}}, "states_at_the_fermi_level_per_eV_per_atom": 0.39, "mean_states_per_eV_per_atom_in_ranges_from_the_fermi_level": {"−1.5 to 0 eV": 0.47, "−0.3 to 0 eV": 0.63, "0 to 0.3 eV": 0.3, "0 to 1.5 eV": 0.23}, "shares_at_the_fermi_level_percent": {"Nb 4d": 59, "S 3p": 23, "Fe 3d": 13, "the rest": 5}, "states_at_the_fermi_level_per_eV_per_atom_of_its_element": {"Fe 3d": 0.67, "Nb 4d": 0.75, "S 3p": 0.15}}, "structure": {"cell": {"a": 24.831, "b": 3.342, "c": 5.783, "beta": 103.78}, "sites": [["Fe", "2a", 0, 0, 0], ["Nb", "4i", 0.1268, 0, 0.1324], ["Nb", "4i", 0.3745, 0, 0.3846], ["S", "4i", 0.0597, 0, 0.392], ["S", "4i", 0.1907, 0, 0.5247], ["S", "4i", 0.3107, 0, 0.981], ["S", "4i", 0.4387, 0, 0.1098]], "relaxed_in": "r²SCAN+rVV10", "starting_structure": "a calculated one from the Materials Project"}, "ground_state": {"method": "r²SCAN+rVV10", "program": "our DFT code", "energy_above_hull_meV_per_atom": 29, "magnetic_order": "antiferromagnetic"}, "notes_on_the_results": {"notes": ["Part of Nb 4d lies far down, among the s bands, which pull its lower mark down to −9.2 eV, and can pull its centre too, which comes out at −3.08 eV, so neither is given as a value.", "Within 1.5 eV of the Fermi level the density of states, per eV and atom and averaged over about 0.1 eV, is highest (0.92) at −0.40 eV. It stays above half of that from −0.68 to −0.03 eV. Within 1.5 eV of the Fermi level it is lowest (0.098) at +0.55 eV.", "The remaining notes are on the crystal's structure and ground state.", "The crystal lies 29 meV per atom above another structure of this formula, one from the Materials Project in space group P6_3/mmc.", "In its magnetic order, a distortion shifts atoms by up to 0.01 Å, which is averaged out in the structure that is given."]}, "run_times": {"this_property": ["Our DFT code, r²SCAN+rVV10 single point with density of states (26 atoms, 126 k-points, 864-point k-mesh for the density of states, spin-polarised): 6.5 min on 16 vCPUs (AMD EPYC)."]}}